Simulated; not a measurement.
{"formula": "Ba(O2)F", "space_group": "Cm", "property": "band gap", "method": {"name": "HSE06, without phonons or spin–orbit coupling", "program": "dft", "known_error": "We have no test on such magnets, and in our tests on 44 magnetic insulators of 3d metals HSE06 missed the measured gap by 0.7 eV on average."}, "notes": ["The least direct gap is taken within one spin.", "Coordinates of k are in the reciprocal axes of the conventional cell.", "The remaining notes are on the crystal's structure and ground state.", "r²SCAN can choose the wrong magnetic order, or give one to a crystal that really has none."], "caution": "The crystal's structure or ground state is in some doubt; see the notes after the results.", "values": {"band_gap_eV": 2.1, "gap_type": "indirect", "valence_top_at": "zone-boundary point k = (1, 0, −0.5)", "conduction_bottom_at": "zone-boundary point k = (0, 0, 0.5)", "least_direct_gap_eV": 2.19, "least_direct_gap_at": "zone-boundary point k = (0, 0, 0.5)", "sizes_of_the_largest_moments_within_atomic_spheres_μB": {"O": 0.35}}, "structure": {"cell": {"a": 7.218, "b": 4.502, "c": 4.446, "beta": 111.68}, "sites": [["Ba", "2a", 0, 0, 0], ["O", "2a", 0.2473, 0, 0.6476], ["O", "2a", 0.377, 0, 0.4992], ["F", "2a", 0.6898, 0, 0.1521]], "relaxed_in": "r²SCAN", "starting_structure": "a calculated one from the Alexandria database"}, "ground_state": {"method": "r²SCAN", "program": "dft", "energy_above_hull_meV_per_atom": 95, "band_gap_eV": 0.39, "magnetic_order": "ferromagnetic", "kind_of_order_is_decided_in_this_method": false}, "notes_on_the_results": {"notes": ["Both edges belong to the minority spin.", "The remaining notes are on the crystal's structure and ground state.", "The crystal's relaxation began in space group R3m with 4 atoms in the primitive cell, and didn't keep that symmetry.", "The magnetic order is undecided, since the lowest states are too close to rank with confidence.", "The gap depends on the order: in r²SCAN and on the same k-points, another state, with opposed spins and no net moment, has a gap that is 0.18 eV wider."]}, "run_times": {"this_property": ["HSE06 single point with band energies (4 atoms, 100 k-points, bands at 5 k-points, spin-polarised): 11 s on 16 vCPUs (AMD EPYC)."]}}